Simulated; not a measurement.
{"formula": "BaAgAu2Sn", "space_group": "I-4m2", "property": "Mössbauer parameters", "of": {"nucleus": "119Sn"}, "method": {"name": "r²SCAN", "program": "dft", "known_error": "In our tests its isomer shifts missed 27 measured ones by 0.12 mm/s on average, and its splittings were typically a quarter off, and too large for tin(II)."}, "notes": ["The parameters are for atoms at rest. Velocities are for the γ ray of 23.87 keV. The splitting has the sign of eQVzz, for the excited level's tabulated quadrupole moment Q of −132 mb (Stone, IAEA, INDC(NDS)-0833, 2021).", "The isomer shift is against CaSnO₃ or SnO₂, from the density at the nucleus by a straight line that is fitted to the measured shifts of 27 sites. How well it ranks similar crystals hasn't been tested.", "Spin–orbit coupling is left out, which can move the gradients at and beside Au and Sn. In our tests it moved some heavy elements' by next to nothing, and Bi's in Bi₂Se₃ by over half."], "values": {"sites": {"Sn": {"isomer_shift_mm_per_s": 2.12, "quadrupole_splitting_mm_per_s": 0.8, "Vzz_1e21_V_per_m2": -9.7, "asymmetry": 0, "Vzz_axis": "along c"}}}, "structure": {"cell": {"a": 4.561, "c": 12.153}, "sites": [["Ba", "2a", 0, 0, 0], ["Ag", "2c", 0, 0.5, 0.25], ["Au", "4e", 0, 0, 0.3864], ["Sn", "2d", 0, 0.5, 0.75]], "relaxed_in": "r²SCAN", "starting_structure": "a calculated one from the Alexandria database"}, "ground_state": {"method": "r²SCAN", "program": "dft", "energy_above_hull_meV_per_atom": 42, "magnetic_order": "none"}, "notes_on_the_results": {"notes": ["By Löwdin's projections, Sn's valence shell holds 1.59 s and 2.99 p electrons, of which the p orbital along the axis of Vzz holds 1.03 electrons, and the two across it 0.98 each on average. These counts move charge from anions to cations, so they compare only between sites with like neighbours, and to about 0.03 electron. In our tests an imbalance of under 0.2 electron followed the gradient poorly. In a few test crystals an s electron was worth about +3.6 mm/s of shift, and a p electron −0.4."]}, "run_times": {"this_property": ["r²SCAN single point with electric field gradients, 2 runs (5 atoms): 26 s (1,600 k-points) and 46 s (3,200 k-points) on 4 vCPUs (AMD EPYC).", "r²SCAN single point (5 atoms, 800 k-points): 24 s on 4 vCPUs (AMD EPYC).", "Together these used 6.4 vCPU-minutes."]}}